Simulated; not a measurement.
{"formula": "NiRh3Zn6", "space_group": "P2_1/m", "property": "plasma frequency and Fermi velocity", "method": {"name": "r²SCAN", "program": "The DFT code and BoltzTraP2 26.3.1", "known_error": "In our tests on 28 metals, its plasma frequencies missed the measured ones by 13% in the median and were mostly too high, most of all in the magnets Fe and FeSn, at 1.7 and 2.6 times the measured."}, "notes": ["BoltzTraP2 interpolated the bands from 1634 irreducible k-points. The sums over the Fermi surface are at 300 K, without spin–orbit coupling. The plasma frequency is Drude's, unscreened. All electrons are taken to have one mean free path λ, which isn't calculated. Correlations that make electrons heavier are left out."], "structure": {"cell": {"a": 7.138, "b": 4.249, "c": 9.098, "beta": 108.92}, "sites": [["Ni", "2e", 0.0455, 0.25, 0.4158], ["Rh", "2e", 0.2279, 0.25, 0.0079], ["Rh", "2e", 0.4523, 0.25, 0.6058], ["Rh", "2e", 0.6484, 0.25, 0.2109], ["Zn", "2e", 0.1419, 0.25, 0.7003], ["Zn", "2e", 0.3432, 0.25, 0.3117], ["Zn", "2e", 0.5362, 0.25, 0.9124], ["Zn", "2e", 0.7553, 0.25, 0.5087], ["Zn", "2e", 0.8383, 0.25, 0.8226], ["Zn", "2e", 0.9477, 0.25, 0.1289]], "relaxed_in": "r²SCAN", "starting_structure": "a calculated one from the Alexandria database"}, "values": {"plasma_frequency_eV": 4.34, "rms_fermi_velocity_1e5_m_per_s": 5.6, "resistivity_times_mean_free_path_1e-16_ohm_m2": 15.8, "lowest_plasma_frequency_eV": 3.72, "highest_plasma_frequency_eV": 5.14, "resistivity_times_mean_free_path_along_best_axis_1e-16_ohm_m2": 10.8, "resistivity_times_mean_free_path_along_worst_axis_1e-16_ohm_m2": 22.6}, "ground_state": {"method": "r²SCAN", "program": "dft", "energy_above_hull_meV_per_atom": 35, "magnetic_order": "none"}, "notes_on_the_results": {"notes": ["The plasma frequency is 5.14 eV along b, 4.05 at 2° from a and 3.72 at 2° from the normal to the ab plane, with a root mean square of 4.34. On their own k-mesh, these sums have 0.30 states per eV and atom at the Fermi level.", "The resistivity times λ is 10.8 × 10⁻¹⁶ Ω m² along b, 19.1 at 11° from [10−1] and 22.6 at 3° from [101], with a harmonic mean of 15.8."]}, "run_times": {"this_property": ["r²SCAN single point with band energies, 8 runs (20 atoms, 168 k-points): from 44 s (bands at 84 k-points) to 2.5 min (bands at 817 k-points) on 16 vCPUs, summing to 10 min.", "BoltzTraP2, band interpolation and Boltzmann transport, 4 runs (20 atoms, 9 bands): from 4 s (84 irreducible k-points) to 13 s (1,634 irreducible k-points) on 4 vCPUs (AMD EPYC), summing to 28 s.", "Together these used 2.8 vCPU-hours."]}}